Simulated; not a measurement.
{"formula": "Cu3SnF8", "space_group": "C222", "property": "magnetic ordering temperature, exchange couplings and magnons", "method": {"name": "r²SCAN linear response, with a classical Monte Carlo", "program": "The DFT code and UppASD 6.0.2", "known_error": "Our tests had too few crystals with such spins to give its error, but a weak ferromagnet's temperature can be over ten times too high."}, "notes": ["These values belong to the calculated collinear order, which may well not be the real one, and another order would have others.", "The spins are turned slightly, with all the electrons free to relax, and the energy is mapped on E = −Σ J e·e over pairs of unit vectors, so a positive J favours parallel spins.", "The response is on a k-mesh of 600 points, with 132 empty bands and a smearing of 0.1 eV.", "The response leaves out the U with which the crystal was relaxed.", "The Curie–Weiss temperature is much rougher than an ordering temperature, and can have the wrong sign where couplings compete.", "An element's sites are numbered as they come in the structure.", "The values leave out spin–orbit coupling.", "The remaining notes are on the crystal's structure and ground state.", "r²SCAN+U can choose the wrong magnetic order, or give one to a crystal that really has none."], "caution": "Some of these results are doubtful; see the notes after them.", "values": {"curie_temperature_K": null}, "structure": {"cell": {"a": 5.45, "b": 10.132, "c": 6.373}, "sites": [["Cu", "2a", 0, 0, 0], ["Cu", "4k", 0.25, 0.25, 0.7751], ["Sn", "2d", 0, 0, 0.5], ["F", "4g", 0, 0.1855, 0], ["F", "4h", 0, 0.1962, 0.5], ["F", "8l", 0.2561, 0.4882, 0.7288]], "relaxed_in": "r²SCAN+U (U = 3 eV on Cu)", "starting_structure": "a calculated one from the Alexandria database"}, "ground_state": {"method": "r²SCAN+U", "program": "dft", "energy_above_hull_meV_per_atom": 142, "magnetic_order": "ferromagnetic"}, "notes_on_the_results": {"notes": ["This response gave KCuF₃ over four times its measured temperature, so for a fluoride with spins on Cu none of the figures below is given as a value.", "An oxide or a halide without a gap is often a false metal, whose couplings can be far from the real crystal's.", "In this calculation it is a metal. Its spins are Cu1 1.00 μB, with what they induce around them. The moment on Cu2 (0.20 μB) counts as induced, and not as a spin.", "The chief couplings in meV, each with the first atom's number of such neighbours: Cu1–Cu1 +1.20 (2 at 5.45 Å), +0.64 (4 at 5.75 Å), +1.59 (2 at 6.37 Å), +0.27 (4 at 8.39 Å), +0.16 (8 at 8.59 Å), +0.09 (4 at 9.62 Å).", "All of one atom's couplings add up to: Cu1 +10.6 meV. The model fades them out between 7 and 14 Å, and each sum is of the faded ones, though the chief couplings are given whole.", "In the model this order is stable against every small turn, so no spiral, canting or other order lies lower.", "In a classical Monte Carlo (UppASD) it orders at 33 K, against 41 K in mean field. Moments this small change their size as they turn, which the model leaves out, so the temperatures may be wrong by a factor of two or more. The Curie–Weiss temperature is +41 K.", "Magnons, by UppASD's linear spin-wave theory without anisotropy: their band is 31 meV wide, and the stiffness D of ħω = Dq² is 154 meV Å², the geometric mean of three principal values that run from 100 to 220. That is an exchange stiffness A of 0.35 pJ/m. The higher magnons would be broadened by the electrons' spin flips. The model holds these small moments at a fixed size, so its magnons may be far off.", "The remaining notes are on the crystal's structure and ground state.", "The lowest calculated mixture of competing phases rests on the fitted energy of Cu, with which that metal's compounds are usually off by 0.1 eV for each of its atoms, and seldom by over 0.3. Alloys and other metal-rich compounds of Cu are left out in r²SCAN+U, and one of them might lower the mixture.", "The ground state's Fermi level lies about 0.1 eV below a gap of about 0.7 eV, with 1 hole between them for every 12 atoms.", "The crystal comes out as a metal with its U, which suits insulators: a U favours moments, and an order of charges or orbitals that would open a gap can be missed."]}, "run_times": {"this_property": ["r²SCAN single point (12 atoms, 96 k-points, spin-polarised, light settings): 40 s on 4 vCPUs (AMD EPYC).", "r²SCAN single point with exchange couplings (12 atoms, 600 k-points, spin-polarised): 17 min on 16 vCPUs (AMD EPYC).", "UppASD, classical Heisenberg Monte Carlo temperature scan with the model's ground state and spin waves (1 spin and 35 couplings per cell, supercells of some thousands of spins): 23 s on 16 vCPUs (AMD EPYC).", "Together these used 4.6 vCPU-hours."]}}